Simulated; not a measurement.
{"series": "Rh(C2H4)2(acac)* → Rh(CH3C(O)CHC(CH2)O)(C2H4)2* + H* (acac is acetylacetonate, C5H7O2) on Rh(211)", "what_changes": "the layer that covers the face", "about": "These values are gathered from the members' own records, and the series may have further members that aren't given here. A pair of members is compared in the methods that have both. The methods disagree on it if two put it in opposite orders, each by more than any stated margin, and it's otherwise too close to tell if one is within that margin. Signs are counted likewise. A percentage is null where the mean size is within the margin. Agreement between methods doesn't show that they're right.", "quantities": [{"quantity": "the top above the free molecule, in eV", "methods_and_checks": ["Plane-wave PAW DFT. rev-vdW-DF2 made the structures and vibrations, from starts that learned potentials proposed, and r²SCAN+rVV10, optB88-vdW and RPBE are single points on those structures. optB88-vdW is close kin to rev-vdW-DF2, so their agreement shows little. RPBE has no dispersion, so it binds large fragments too weakly, to the slab and to each other. A star marks what is adsorbed. Energies are electronic, with no zero-point energy unless they say so. PET-MAD ran with D3 dispersion. A covered cell keeps its whole layer, and no barrier to getting through that is counted. Against 15 barriers of small molecules on Ru, Rh, Ir and NiAl, derived from measurements (three are those of functionals that match molecular beams, one of them RPBE), the mean absolute error was 0.41 eV (46% of the mean size) in rev-vdW-DF2, 0.50 (55%) in r²SCAN+rVV10, 0.35 (39%) in optB88-vdW and 0.16 (18%) in RPBE. On average rev-vdW-DF2 put the 7 from the gas 0.56 eV (77%) too low, the 5 splittings on the surface 0.29 eV (31%) too low and the 3 recombinations 0.28 eV (22%) too high. In rev-vdW-DF2, 29 differences between them of over 0.2 eV (0.87 on average) were 58% off, and 86% had the right sign. So rev-vdW-DF2 missed our pass mark (0.2 eV and 25%, with differences under 50% off and 85% right in sign). RPBE met it. Trends between faces are barely tested. No measured case had a halogen, a precursor or a large ligand, or was on Mo or a silicide. That check is of clean faces. Among spectators only two values were checked, water's binding among O on Ru and CO's barrier to burning among O on Rh (with 0.44 of a layer, against the measured 0.5), and the mean absolute error was 0.18 eV (20% of the mean size) in rev-vdW-DF2, 0.33 (37%) in r²SCAN+rVV10, 0.18 (21%) in optB88-vdW and 0.27 (30%) in RPBE. These are too few for a pass."], "members": [{"member": "none", "rev-vdW-DF2": -2.42, "r²SCAN+rVV10": -3.07, "optB88-vdW": -2.34, "RPBE": 0.44}, {"member": "acac*, 3 in the cell, or 1.7 a nm² (acac is acetylacetonate, C5H7O2)", "note": "Its own record lists doubts.", "rev-vdW-DF2": -0.78, "r²SCAN+rVV10": -1.31, "optB88-vdW": -0.79, "RPBE": 2.71}, {"member": "Si*, 8 in the cell, or 4.5 a nm²", "rev-vdW-DF2": -2.34, "r²SCAN+rVV10": -3.19, "optB88-vdW": -2.18, "RPBE": 0.81}, {"member": "Al*, 10 in the cell, or 5.6 a nm²", "note": "Its own record lists doubts.", "rev-vdW-DF2": -2.34, "r²SCAN+rVV10": -2.95, "optB88-vdW": -2.25, "RPBE": 0.56}, {"member": "CH3*, 10 in the cell, or 5.6 a nm²", "rev-vdW-DF2": -0.3, "r²SCAN+rVV10": -0.98, "optB88-vdW": -0.26, "RPBE": 3.87}, {"member": "CO*, 13 in the cell, or 7.3 a nm²", "rev-vdW-DF2": -1.04, "r²SCAN+rVV10": -1.78, "optB88-vdW": -1.03, "RPBE": 3.23}, {"member": "NH*, 14 in the cell, or 7.9 a nm²", "rev-vdW-DF2": 0.08, "r²SCAN+rVV10": -0.18, "optB88-vdW": -0.15, "RPBE": 1.88}, {"member": "O*, 14 in the cell, or 7.9 a nm²", "note": "Its own record lists doubts.", "rev-vdW-DF2": -0.13, "r²SCAN+rVV10": -0.58, "optB88-vdW": -0.31, "RPBE": 2.24}, {"member": "B*, 20 in the cell, or 11.2 a nm²", "rev-vdW-DF2": -2.07, "r²SCAN+rVV10": -2.65, "optB88-vdW": -2.02, "RPBE": 0.92}, {"member": "H*, 20 in the cell, or 11.2 a nm²", "note": "Its own record lists doubts.", "rev-vdW-DF2": -1.6, "r²SCAN+rVV10": -2.38, "optB88-vdW": -1.51, "RPBE": 1.41}], "agreement": {"margin": 0.05, "all methods but RPBE": {"on_each_member's_sign": {"agree": 9, "disagree": 1}, "on_each_pair's_order": {"agree": 42, "disagree": 2, "too_close_to_tell": 1}}, "all methods": {"on_each_member's_sign": {"agree": 0, "disagree": 10}, "on_each_pair's_order": {"agree": 35, "disagree": 10}}, "r²SCAN+rVV10 against rev-vdW-DF2": {"on_each_member's_sign": {"agree": 9, "disagree": 1}, "on_each_pair's_order": {"agree": 43, "disagree": 1, "too_close_to_tell": 1}, "mean_difference": -0.613, "mean_absolute_difference_as_percent_of_the_mean_size": 46.8, "mean_absolute_difference_in_changes_between_members_as_percent_of_their_mean_size": 17.1}, "optB88-vdW against rev-vdW-DF2": {"on_each_member's_sign": {"agree": 9, "disagree": 1}, "on_each_pair's_order": {"agree": 43, "disagree": 0, "too_close_to_tell": 2}, "mean_difference": 0.01, "mean_absolute_difference_as_percent_of_the_mean_size": 7.2, "mean_absolute_difference_in_changes_between_members_as_percent_of_their_mean_size": 11.6}, "RPBE against rev-vdW-DF2": {"on_each_member's_sign": {"agree": 1, "disagree": 9}, "on_each_pair's_order": {"agree": 36, "disagree": 8, "too_close_to_tell": 1}, "mean_difference": 3.1, "mean_absolute_difference_as_percent_of_the_mean_size": 236.7, "mean_absolute_difference_in_changes_between_members_as_percent_of_their_mean_size": 73.7}}}]}